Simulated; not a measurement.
{"formula": "GdTiO3Cl", "space_group": "C2/m", "property": "electric field gradients and quadrupole couplings", "method": {"name": "r²SCAN", "program": "dft", "known_error": "In our tests on 74 crystals, none a known magnet or with a U, 83 quadrupole couplings lay typically 10% from the measured ones, but small ones can be far off, and in four salts with nearly degenerate d orbitals Fe's Mössbauer splittings were mostly 1.6 to 3 times too large."}, "notes": ["The gradients are for atoms at rest. Vzz is the tensor's principal value of largest size. A coupling is the size of eQVzz/h, for the isotope's tabulated quadrupole moment Q (Stone, IAEA, INDC(NDS)-0833, 2021). A site's number counts its element's sites in the structure's order.", "Spin–orbit coupling is left out, which can move the gradients at and beside Gd. In our tests it moved some heavy elements' by next to nothing, and Bi's in Bi₂Se₃ by over half.", "The gradient at Gd is less sure than the known error says: in our tests on three metals, Gd's was 0.4 to 1.6 times the measured one.", "The gradients are those of the magnetic state, whose order, uneven filling of the orbitals or slight distortion can give a site a gradient or an asymmetry that the structure's symmetry forbids. Where it makes a site's atoms differ, the largest is given. An NQR line leaves out the hyperfine field of that order, which would split it.", "The remaining notes are on the crystal's structure and ground state.", "In a wide-gap oxide of Ti, V, Nb, Ta, Mo or W, the gap in r²SCAN is typically 0 to 15% below the measured edge of absorption, by our tests.", "r²SCAN can choose the wrong magnetic order, or give one to a crystal that really has none."], "caution": "Some of these results are doubtful; see the notes after them.", "structure": {"cell": {"a": 9.748, "b": 3.916, "c": 10.017, "beta": 106.73}, "sites": [["Gd", "4i", 0.2207, 0, 0.2048], ["Ti", "4i", 0.3799, 0, 0.5671], ["O", "4i", 0.1678, 0, 0.4378], ["O", "4i", 0.35, 0, 0.7428], ["O", "4i", 0.4228, 0, 0.3781], ["Cl", "4i", 0.1121, 0, 0.9033]], "relaxed_in": "r²SCAN", "starting_structure": "a calculated one from the Materials Project"}, "values": {"sites": {"Gd": {"Vzz_1e21_V_per_m2": -20.1, "asymmetry": 0.51, "isotope": "155Gd", "quadrupole_coupling_size_MHz": 617, "highest_NQR_line_MHz": 322}, "Ti": {"Vzz_1e21_V_per_m2": 3.86, "asymmetry": 0.47, "isotope": "49Ti", "quadrupole_coupling_size_MHz": 23.0, "highest_NQR_line_MHz": 4.82}, "O1": {"Vzz_1e21_V_per_m2": 2.5, "asymmetry": 0.55, "isotope": "17O", "quadrupole_coupling_size_MHz": 1.55, "highest_NQR_line_MHz": 0.441}, "O2": {"Vzz_1e21_V_per_m2": 0.72, "asymmetry": 0.62, "isotope": "17O", "quadrupole_coupling_size_MHz": 0.444, "highest_NQR_line_MHz": 0.125}, "O3": {"Vzz_1e21_V_per_m2": -0.75, "asymmetry": 0.2, "isotope": "17O", "quadrupole_coupling_size_MHz": 0.466, "highest_NQR_line_MHz": 0.139}, "Cl": {"Vzz_1e21_V_per_m2": 1.02, "asymmetry": 0.99, "isotope": "35Cl", "quadrupole_coupling_size_MHz": 2.01, "highest_NQR_line_MHz": 1.16}}}, "ground_state": {"method": "r²SCAN", "program": "dft", "energy_above_hull_meV_per_atom": 0, "magnetic_order": "antiferromagnetic", "kind_of_order_is_decided_in_this_method": false}, "notes_on_the_results": {"notes": ["By Löwdin's projections, Cl's p orbital along the axis of Vzz holds 1.81 electrons, and the two across it 1.84 each on average. These counts move charge from anions to cations, so they compare only between sites with like neighbours, and to about 0.03 electron. In our tests an imbalance of under 0.2 electron followed the gradient poorly.", "Where the asymmetry is near 1, Vzz's sign and axis say little.", "The remaining notes are on the crystal's structure and ground state.", "The magnetic order is undecided, since the lowest states are too close to rank with confidence.", "The gap depends on the order: in r²SCAN and on the same k-points, another state, with a net moment of 7.0 μB per formula unit, has a gap that is 0.07 eV narrower."]}, "run_times": {"this_property": ["r²SCAN single point with electric field gradients (24 atoms, 120 k-points, spin-polarised): 91 s on 16 vCPUs (Intel Xeon).", "r²SCAN single point (24 atoms, 120 k-points, spin-polarised): 36 s on 16 vCPUs (AMD EPYC).", "Together these used 34 vCPU-minutes."]}}